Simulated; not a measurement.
{"formula": "WMoSeS3", "space_group": "P3m1", "property": "point defect", "of": {"defect": "Se vacancy", "site": ["Se", "1a", 0, 0, 0.8125]}, "method": {"name": "DD-RSH-CAM supercell at one k-point, with the atoms held where r²SCAN+rVV10 left them after a search in PBEsol, and corrected for its size", "program": "VASP 6.6.1, with our DFT code for the band gap and the permittivities, and pydefect 0.10.1 for the correction", "known_error": "Seven anion vacancies' levels were 0.2 eV from measured ones on average."}, "notes": ["Charges from +2 to −2 were calculated, in a supercell of 108 atoms whose images lie 9.6 Å apart. There, at one mean-value k-point, away from Γ, VASP relaxed ten defect structures with PBEsol, and then, with r²SCAN+rVV10, the best at each charge that the defect held. A relaxation stops, often at its first step in the second functional, once it is predicted to gain under 4 meV more in the first or 8 meV in the second, and that gain is counted. One that runs out of steps may have up to 50 meV left. The size correction (after Kumagai and Oba) uses a static permittivity taken as 5.9 to 14.6 by axis. In our DFT code's perturbation theory with r²SCAN a polar vibration is too near zero in frequency to fix the permittivity, and that vibration is taken as real and very soft. Of two sites it is on the one that is lowest at a charge of +2, by 0.00 eV in PBEsol. Its other charges were started only there, and on another site its levels may differ."], "caution": "The crystal's structure or ground state is in some doubt; see the notes after the results.", "values": {"host_band_gap_eV": 1.18, "stable_charges": [0], "transition_levels": []}, "structure": {"cell": {"a": 3.201, "c": 25.276}, "sites": [["W", "1a", 0, 0, 0], ["W", "1b", "1/3", "2/3", 0.2461], ["Mo", "1a", 0, 0, 0.4917], ["Mo", "1b", "1/3", "2/3", 0.7455], ["Se", "1a", 0, 0, 0.6784], ["Se", "1a", 0, 0, 0.8125], ["S", "1a", 0, 0, 0.1847], ["S", "1a", 0, 0, 0.3075], ["S", "1b", "1/3", "2/3", 0.0614], ["S", "1b", "1/3", "2/3", 0.4305], ["S", "1b", "1/3", "2/3", 0.5529], ["S", "1b", "1/3", "2/3", 0.9386]], "relaxed_in": "r²SCAN+rVV10", "starting_structure": "a calculated one from the Alexandria database"}, "ground_state": {"method": "r²SCAN+rVV10", "program": "our DFT code", "energy_above_hull_meV_per_atom": 10, "magnetic_order": "none"}, "notes_on_the_results": {"notes": ["VASP then ran DD-RSH-CAM on two of the defect's structures and on the perfect cell, with the atoms held. Those are the states that were stable in r²SCAN or might become so, and the hybrid hasn't tested any other charge. The valence-band top is the perfect cell's highest level, moved by r²SCAN's step from its k-point to the true top, and the gap of 1.2 eV is DD-RSH-CAM's by our DFT code. These values leave out spin–orbit coupling, which narrows the ground state's gap by 0.02 eV. DD-RSH-CAM's share of exact exchange falls from 100% at short range to 9% at long range, which is the inverse of the crystal's electronic permittivity, and is half way between at 0.4 Å. Where a band edge is made of d levels whose shell isn't full, DD-RSH-CAM's gap can be far too wide: by 1 to 3 eV in the monoxides from MnO to NiO (Liu et al., 2020, J. Phys.: Condens. Matter 32, 015502). In our tests it is 0.7 eV too wide in TiO₂, whose shell is empty, and in LiCoO₂, whose cobalt has no moment, it is 6.5 eV where HSE06 gives 4.2.", "The defect is neutral at every Fermi level, with no level found in the gap. No positive state was found to be stable in the gap. No negative state was found to be stable in the gap (though the crossing (0/−1) lies only 0.23 eV inside the conduction band).", "Counting from the valence-band top, the study from r²SCAN+rVV10's energies, in HSE06's gap of 1.1 eV, has no level in the gap.", "At a charge of 0, its 3 nearest Mo (at first 2.51 Å away) move about 0.05 Å inwards.", "The remaining notes are on the crystal's structure and ground state.", "At its size, the gap in r²SCAN+rVV10 is typically 20 to 40% too narrow, by our tests, and can be under half the real one."]}, "run_times": {"this_property": ["Our DFT code, r²SCAN DFPT permittivity and Born charges with their ground state (12 atoms, 144 k-points, further k-points of its own for the field's response): 33 s on 16 vCPUs (AMD EPYC).", "Our DFT code, RPA@r²SCAN dielectric matrix at one q-point with its ground state (12 atoms, 9 k-points, 936 empty bands, 150 eV screening cutoff): 42 s on 16 vCPUs (Intel Xeon).", "Our DFT code, DD-RSH-CAM single point, 2 runs (12 atoms, 144 k-points): 35 to 38 min each on 16 vCPUs (Intel Xeon).", "Our DFT code, DD-RSH-CAM's screened stand-in single point with band energies (12 atoms, 144 k-points, bands at 2 k-points): 61 min on 16 vCPUs (Intel Xeon).", "Our DFT code, r²SCAN single point, 2 runs (12 atoms): 10 s (49 k-points) and 19 s (225 k-points) on 4 vCPUs (AMD EPYC).", "Our DFT code, r²SCAN single point with band energies (12 atoms, 144 k-points, bands at 122 k-points): 15 s on 16 vCPUs (AMD EPYC).", "Our DFT code, r²SCAN single point with band energies, 2 runs (12 atoms, 144 k-points): 19 s (bands at 21 k-points) and 24 s (bands at 38 k-points) on 4 vCPUs (AMD EPYC).", "Our DFT code, HSE06 single point with band energies (12 atoms, 144 k-points, bands at 2 k-points): 66 min on 16 vCPUs (Intel Xeon).", "Our DFT code, HSE06 single point (12 atoms, 144 k-points): 51 min on 16 vCPUs (Intel Xeon).", "Our DFT code, r²SCAN single point with band energies (12 atoms, 144 k-points, bands at 4 k-points): 21 s on 4 vCPUs (Intel Xeon).", "Our DFT code, r²SCAN DFPT Γ-point phonons, permittivity and Born charges with their ground state (12 atoms, 144 k-points, further k-points of its own for the field's response): 80 s on 16 vCPUs (Intel Xeon).", "pydefect, finite-size charge corrections, 11 runs: 2 to 4 s each on 4 vCPUs, summing to 28 s.", "Its runs, timed or not, include those on the perfect crystal, and the semilocal search for the defect's structures."]}}